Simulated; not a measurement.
{"formula": "Y3Ru2Sn7", "space_group": "Cmmm", "property": "optical response and colour of a metal", "method": {"name": "r²SCAN", "program": "dft", "known_error": "In our tests on 21 metals, its reflectance near 633 nm missed the measured one by 4 percentage points in the median, but by 19 to 28 in copper, TiN and AuAl₂, and in an earlier test by 38 in VN."}, "notes": ["The spectrum is that of independent particles, without local fields or spin–orbit coupling. The free electrons' damping isn't calculated, but taken as 0.1 eV. The transitions between bands are smeared by 0.1 eV, and their lifetimes, which would smooth peaks and dips, are left out.", "A reflectance is a flat surface's at normal incidence, and the colour is that of its mirror reflection in daylight. They and ε are means over polarisations. The film is free-standing and has that mean ε, and the sunlight is AM1.5G. The sphere is far smaller than the wavelength, and a value for a range is a mean over photon energy.", "The lowest plasmon is taken as the first energy at which ε₁ rises through zero with an ε₂ under 2, or under 5 if that zero is sharp. The strongest peak of energy loss can lie far higher. Over 8 eV ε₁ often grazes zero, so the plasmon can be many eV wide, and another zero could have counted. Its energy hasn't been tested against measurement."], "values": {"unscreened_plasma_energy_of_free_electrons_eV": 3.34, "least_unscreened_plasma_energy_over_polarisations_eV": 2.26, "polarisation_of_plasmon_and_onset": "along c", "lowest_plasmon_eV": 14.39, "interband_onset_eV": null, "reflectance_percent": {"450 nm": 50, "550 nm": 51, "633 nm": 51, "650 nm": 52}, "permittivity_at_633_nm": {"ε1": 1.8, "ε2": 19}, "interband_ε2": {"0.5 eV": 61, "0.75 eV": 44, "1 eV": 30, "1.25 eV": 19, "1.5 eV": 22, "2 eV": 18, "3 eV": 16, "5 eV": 9.9}, "colour_CIELAB": {"L*": 77, "a*": -1, "b*": 1, "C*": 1}, "sunlight_absorbed_by_an_opaque_piece_percent": 44, "daylight_through_a_10_nm_film_percent": 24, "width_of_hyperbolic_range_eV": 0.0, "absorption_of_a_small_sphere_in_water_um2_per_um3": {"400 to 700 nm": 14, "700 to 1350 nm": 6.1}, "mean_interband_ε2_from_800_to_2500_nm": 33}, "structure": {"cell": {"a": 4.704, "b": 27.452, "c": 4.514}, "sites": [["Y", "2a", 0, 0, 0], ["Y", "4j", 0, 0.3178, 0.5], ["Ru", "4i", 0, 0.1281, 0], ["Sn", "2c", 0.5, 0, 0.5], ["Sn", "4i", 0, 0.2204, 0], ["Sn", "4i", 0, 0.4116, 0], ["Sn", "4j", 0, 0.0846, 0.5]], "relaxed_in": "r²SCAN", "starting_structure": "a calculated one from the Alexandria database"}, "ground_state": {"method": "r²SCAN", "program": "dft", "energy_above_hull_meV_per_atom": 95, "magnetic_order": "none"}, "notes_on_the_results": {"notes": ["The free electrons' plasma energy is 3.34 eV (3.4 along a, 2.3 along b and 4.1 along c). The plasmon is given for light polarised along c, where the crystal conducts best. That polarisation's ε₁ first rises through zero at 1.42 eV, but with an ε₂ of 14 that is too damped to count as a plasmon. The lowest zero that is sharp, or has little loss, is the plasmon at 14.39 eV.", "For light polarised along c, the ε₂ of the transitions between bands is already over 1 at 0.3 eV, the lowest energy that is looked at, so no onset is given. A clear window, in which it stays under 1 just above the plasmon, is looked for only where the plasmon lies under 5 eV.", "At 633 nm, by axis, ε is 3.2 + 19i along a, −3.4 + 21i along b and 5.7 + 16i along c. Depending on the polarisation, it reflects 50% along a, 58% along b and 46% along c, a contrast of 12 points.", "The absorption of a small sphere of it in water has no strong, clear peak between 0.5 and 5 eV, but rises to 54 μm² per μm³ by 5 eV. The sphere's plasmon needs ε₁ near −3.5 and a small ε₂.", "From 0.3 eV, the lowest energy that is looked at, to 1.42 eV, ε₁ is negative for one polarisation and positive for another, and that is the widest of several such stretches. But to count as hyperbolic it has to be larger in size than ε₂ in both, and no such range is 0.05 eV wide. Within that stretch it comes nearest at 1.22 eV, where ε is −7.5 + 19i along a, 9.8 + 24i along b and −5.9 + 15i along c."]}, "run_times": {"this_property": ["r²SCAN single point with independent-particle optics (12 atoms, 200 k-points, 100-point k-mesh for the optics, 190 bands, k·p interpolation between the k-points): 2.0 min on 4 vCPUs (AMD EPYC)."]}}